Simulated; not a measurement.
{"formula": "Ag2GeS3", "space_group": "Cc", "property": "refractive index and optical absorption", "method": {"name": "r²SCAN by independent particles, moved to HSE06's gap, without excitons, local fields, phonons or spin–orbit coupling", "program": "dft", "known_error": "In our tests on 54 crystals with direct gaps over 1.2 eV, it missed the refractive index measured below the gap by 3% on average, while Abbe numbers were about a quarter too high, and absorption near the edge was often only half the measured."}, "notes": ["The onsets share the error of HSE06's gap. In our tests on 80 compounds of Cu or Ag, HSE06 missed the measured gap by 0.35 eV on average, and was usually too narrow.", "The remaining notes are on the crystal's structure and ground state.", "r²SCAN puts Cu's and Ag's filled d levels too high, so such a compound's gap is typically 0.6 to 1.1 eV too narrow, and can close."], "caution": "Some of these results are doubtful; see the notes after them.", "values": {"refractive_index_at_long_wavelengths": 2.62, "electronic_permittivity": 6.87, "refractive_index_at_589_nm": 2.95, "refractive_index_at_589_nm_by_polarisation": {"at 12° from a": 2.82, "at 27° from c": 2.99, "along b": 3.03}, "birefringence_at_long_wavelengths": 0.066, "birefringence_at_589_nm": 0.208, "abbe_number": null, "onset_of_direct_absorption_at_1_per_μm_eV": 1.66, "onset_above_band_gap_eV": 0.11, "onset_of_direct_absorption_at_10_per_μm_eV": 2.39, "direct_absorption_at_589_nm_per_μm": 5.2, "efficiency_of_an_ideal_solar_cell_0.5_μm_thick_by_direct_absorption_percent": 27.8}, "structure": {"cell": {"a": 6.739, "b": 12.374, "c": 6.636, "beta": 105.4}, "sites": [["Ag", "4a", 0, 0.0972, 0], ["Ag", "4a", 0.0209, 0.2593, 0.511], ["Ge", "4a", 0.475, 0.0804, 0.4804], ["S", "4a", 0.1058, 0.4335, 0.3431], ["S", "4a", 0.125, 0.2754, 0.9026], ["S", "4a", 0.1405, 0.0812, 0.3999]], "relaxed_in": "r²SCAN", "starting_structure": "a calculated one from the Open Quantum Materials Database"}, "ground_state": {"method": "r²SCAN", "program": "dft", "energy_above_hull_meV_per_atom": 7, "magnetic_order": "none"}, "notes_on_the_results": {"notes": ["Every transition is moved up by 0.67 eV, which makes the least direct gap 1.54 eV, as in HSE06. That is also its band gap.", "The transition across r²SCAN's least direct gap, at Γ, is allowed: its Kane energy 2|p|²/m is 1.4 eV, as a mean over polarisations.", "Some polarisation reaches 1 per μm at 1.56 eV, and at 1.81 eV all of them do, a spread of 0.25 eV.", "Up to 9 eV, the mean ε₂, smoothed, has peaks of 4.4 at 3.4 eV, 7.0 at 5.9 eV and 7.3 at 8.1 eV.", "Light of 589 nm lies above the direct gap, so the index there is the real part of a complex one, which we haven't tested and which can change fast with the wavelength. The mean index rises by 0.0021 from 656 to 486 nm, for an Abbe number of 912.1, which doesn't count, since the crystal absorbs at or near those wavelengths.", "Sunlight (AM1.5G) offers 27.5 mA/cm² above the band gap of 1.54 eV, of which a film 500 nm thick on a mirror, with no reflection at its front, absorbs 24.3. With only the radiative loss of a perfect absorber with that gap, a film's efficiency would be 27.8%.", "The remaining notes are on the crystal's structure and ground state.", "Started from a learned potential's guess instead, DFT relaxes the crystal into another form, with space group Cc and 21.77 Å³ per atom, which is 7 meV per atom lower.", "The crystal lies 7 meV per atom above another structure of this formula, one from our own calculations in space group Cc too but with its atoms arranged differently."]}, "run_times": {"this_property": ["HSE06 single point with band energies (12 atoms, 4×4×4 k-mesh, bands at 1 k-point): 70 s on 16 vCPUs (AMD EPYC).", "r²SCAN single point with independent-particle optics, 2 runs (12 atoms, 135 k-points): 47 s (1 k-point for the optics, 18 empty bands) and 13 min (51 empty bands) on 4 vCPUs (AMD EPYC).", "Together these used 75 vCPU-minutes."]}}